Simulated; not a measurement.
{"formula": "CaCo2Mn4O12", "space_group": "C2", "property": "one free layer's structure and bands, and the energy to peel it off the crystal", "method": {"name": "r²SCAN+U+rVV10 (U = 2.3 eV on Co and 1.7 eV on Mn), with HSE06 for the gap that is marked so", "program": "dft", "known_error": "Layers with moments or a Hubbard U are all but untested against measurement, and in our tests of r²SCAN+rVV10 on others its exfoliation energies lay within the wide scatter of measurements for three crystals and 35% under the one measurement for a fourth, the gaps of 11 monolayers were on average a fifth narrower than tunnelling spectra give on a substrate (which itself narrows them), and the ionisation energies of three dichalcogenides were within 0.15 eV of the usual values on a substrate, so that with the narrow gaps their affinities came out 0.4 to 0.6 eV too large, while wide-gap BN's ionisation energy was 1.5 eV too small. Those tests were all without HSE06."}, "notes": ["Here k is in the reciprocal vectors of the layer's cell.", "The layer's gap and levels depend on the Hubbard U, and on the program: in our tests on three such layers, two programs' gaps differed by 0.03 to 0.5 eV.", "The layer's values leave out spin–orbit coupling.", "The free layer keeps the order of spins that it has within the crystal, and no other was tried.", "The shortest contact between the crystal's layers is O–O.", "The layer was relaxed with about 14 Å of vacuum between its images, keeping its symmetry, and wasn't tested for distortions or unstable vibrations. Its cell is converged to about 0.3% by its stress, with any steps made between relaxations in fixed cells.", "The space group and the ground state are the bulk crystal's, as are the sizes of the errors in the later notes, though their warnings about the method hold for the layer too.", "The remaining notes are on the crystal's structure and ground state.", "In our tests on oxides, the gap in r²SCAN with a U missed measured ones by 0.5 eV on average, and was about as often too wide as too narrow.", "r²SCAN+U+rVV10 can choose the wrong magnetic order, or give one to a crystal that really has none."], "caution": "Some of these results are doubtful; see the notes after them.", "structure": {"free_layer": {"layer_group_in_its_standard_setting": "c211", "cell": {"a": 4.896, "b": 4.893, "gamma": 120.02}, "columns": ["element", "x", "y", "height_Å", "moment_within_its_sphere_μB"], "atoms": [["Ca", 0.0066, 0.0, 0.0, 0.0], ["Co", 0.6833, 0.6774, -2.729, 0.05], ["Co", 0.0058, 0.3226, 2.729, 0.05], ["Mn", 0.0181, 0.347, -2.776, 2.62], ["Mn", 0.3529, 0.0124, -2.776, 2.62], ["Mn", 0.3406, 0.9876, 2.776, 2.62], ["Mn", 0.6712, 0.653, 2.776, 2.62], ["O", 0.3508, 0.6785, -3.695, -0.02], ["O", 0.6843, 0.3449, -3.695, -0.02], ["O", 0.0181, 0.0122, -3.69, -0.05], ["O", 0.0205, 0.682, -1.726, -0.01], ["O", 0.688, 0.0147, -1.726, -0.01], ["O", 0.3437, 0.338, -1.719, -0.01], ["O", 0.0058, 0.662, 1.719, -0.01], ["O", 0.3385, 0.318, 1.726, -0.01], ["O", 0.6732, 0.9853, 1.726, -0.01], ["O", 0.0059, 0.9878, 3.69, -0.05], ["O", 0.3394, 0.6551, 3.695, -0.02], ["O", 0.6723, 0.3215, 3.695, -0.02]], "relaxed_in": "r²SCAN+U+rVV10 (U = 2.3 eV on Co and 1.7 eV on Mn)"}, "bulk_crystal": {"cell": {"a": 8.488, "b": 4.894, "c": 10.087, "beta": 98.64}, "sites": [["Ca", "2a", 0, -0.0064, 0], ["Co", "4c", 0.2101, 0.1558, 0.2733], ["Mn", "4c", 0.0435, 0.6535, 0.2781], ["Mn", "4c", 0.1239, 0.1556, 0.722], ["O", "4c", 0.0235, 0.3198, 0.1728], ["O", "4c", 0.0599, 0.9887, 0.3695], ["O", "4c", 0.1065, 0.4888, 0.63], ["O", "4c", 0.1382, 0.8256, 0.8278], ["O", "4c", 0.1898, 0.8208, 0.1728], ["O", "4c", 0.2268, 0.4889, 0.37]], "relaxed_in": "r²SCAN+U+rVV10 (U = 2.3 eV on Co and 1.7 eV on Mn)", "starting_structure": "a calculated one from the Alexandria database"}}, "values": {"exfoliation_energy_meV_per_Å2": 22.0, "exfoliation_energy_meV_per_atom": 24, "exfoliation_energy_from_a_better_stacking_meV_per_Å2": 23.6, "layer_band_gap_eV": 2.46, "layer_gap_is_direct": false, "layer_least_direct_gap_within_one_spin_eV": 2.6, "layer_valence_top_at": "a point 0.5 of the way from Γ to K", "layer_conduction_bottom_at": "a point near k = (0.29, 0.27)", "layer_band_gap_hse06_eV": 3.72, "layer_ionisation_energy_eV": 8.74, "layer_electron_affinity_eV": 6.28, "layer_magnetic_order": "ferromagnetic", "layer_net_moment_μB_per_formula_unit": 12.0, "layer_thickness_between_outermost_nuclei_Å": 7.39, "layer_strain_when_freed_percent": {"least": -0.2, "greatest": 0.0}, "layer_spacing_in_the_crystal_Å": 9.97, "shortest_contact_between_layers_Å": 2.95}, "ground_state": {"method": "r²SCAN+U+rVV10", "program": "dft", "energy_above_hull_meV_per_atom": 58, "magnetic_order": "ferromagnetic", "kind_of_order_is_decided_in_this_method": false}, "notes_on_the_results": {"notes": ["By an estimate from runs of rigid layers, the crystal would gain 1.6 meV/Å² by sliding its layers to another stacking.", "Where the edges lie is less sure than the gap, since other valleys may come close.", "In HSE06, by the DFT code, at the same positions and without spin–orbit coupling, the layer's gap is 3.72 eV. If this gap lies between the filled and the empty d levels of Co, HSE06 may overstate it, since in pyrite it sets such levels over 1 eV farther apart than GW does (Zhang and Jiang, 2021, Front. Chem. 9, 747972). The crystal's gap in HSE06 is 3.34 eV.", "The remaining notes are on the crystal's structure and ground state.", "The magnetic order is undecided, since the lowest states are too close to rank with confidence."]}, "run_times": {"this_property": ["r²SCAN+U+rVV10 single point, 39 runs (19 atoms, spin-polarised): from 13 s to 64 s (both of those: 75 k-points) on 16 vCPUs, summing to 24 min.", "r²SCAN+U+rVV10 relaxation in a fixed cell, 4 runs (19 atoms, 25 k-points, spin-polarised, cell with vacuum): from 25 s to 52 s (both of those: 4 steps) on 16 vCPUs, summing to 2.5 min.", "r²SCAN+U+rVV10 single point with band energies, 2 runs (19 atoms, 25 k-points, spin-polarised, cell with vacuum): 71 s (bands at 61 k-points) and 74 s (bands at 60 k-points) on 16 vCPUs (Intel Xeon).", "HSE06 single point with band energies, 2 runs (19 atoms, spin-polarised): 2.8 min (50 k-points, bands at 8 k-points) and 2.8 min (21 k-points, bands at 5 k-points, cell with vacuum) on 16 vCPUs (Intel Xeon).", "Together these used 9.3 vCPU-hours."]}}